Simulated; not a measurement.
{"formula": "Na3Fe2S4", "space_group": "Pnma", "property": "shifts of the vibrations at Γ with pressure", "method": {"name": "harmonic modes at Γ, from force constants by displacements in r²SCAN, in cells with 2% less and more volume, with the shape and atoms relaxed, in the same magnetic order", "program": "The DFT code, with our own scripts for the modes and their slopes", "known_error": "We haven't tested a magnet's slopes against measurement, but in 14 insulators without moments, half of 62 measured slopes, all under 10 cm⁻¹ per GPa, were met within 0.4."}, "notes": ["A Grüneisen parameter is −d ln ν/d ln V, and a slope is that times the frequency over the bulk modulus, both at zero pressure and 0 K.", "Under 50 cm⁻¹ neither a Grüneisen parameter nor a slope counts as a value, since a small error in the forces can change them much.", "In our tests, two codes' Grüneisen parameters differed by up to 0.15 for lines above 170 cm⁻¹, and mostly by up to 0.4 for those from 90 to 150, and none under 90 was compared. For a line near 90 cm⁻¹ that pressure softens fast, they were −5.9 and −4.4.", "Polar modes are taken at their transverse frequencies.", "The remaining notes are on the crystal's structure and ground state.", "A real form can lie above another if it is made at high pressure or temperature. DFT can also misrank two forms, as r²SCAN puts rutile above anatase, and hcp Co above bcc.", "r²SCAN can choose the wrong magnetic order, or give one to a crystal that really has none."], "caution": "Some of these results are doubtful; see the notes after them.", "values": {"highest_mode_slope_cm-1_per_GPa": 8.3, "highest_mode_gruneisen_parameter": 0.58, "least_gruneisen_parameter_of_modes_from_50_cm-1": -0.2, "modes": [{"frequency_cm-1": 49, "symmetry": "Ag", "allowed_in": "Raman", "gruneisen_parameter": null, "slope_cm-1_per_GPa": null, "kinetic_energy_and_motion": "S 54%, Na 42%"}, {"frequency_cm-1": 53, "symmetry": "Au", "allowed_in": "neither Raman nor infrared", "gruneisen_parameter": 0.5, "slope_cm-1_per_GPa": 0.9, "kinetic_energy_and_motion": "S 45%, Fe 43%"}, {"frequency_cm-1": 62, "symmetry": "B3u", "allowed_in": "infrared", "gruneisen_parameter": 1.2, "slope_cm-1_per_GPa": 2.7, "kinetic_energy_and_motion": "Na 36%, S 34%, Fe 30%"}, {"frequency_cm-1": 63, "symmetry": "B2u", "allowed_in": "infrared", "gruneisen_parameter": 1.8, "slope_cm-1_per_GPa": 4.3, "kinetic_energy_and_motion": "S 57%, Fe 23%, Na 20%"}, {"frequency_cm-1": 71, "symmetry": "B1u", "allowed_in": "infrared", "gruneisen_parameter": 1.0, "slope_cm-1_per_GPa": 2.8, "kinetic_energy_and_motion": "Fe 53%, S 37%"}, {"frequency_cm-1": 75, "symmetry": "B1g", "allowed_in": "Raman", "gruneisen_parameter": 1.0, "slope_cm-1_per_GPa": 2.7, "kinetic_energy_and_motion": "Na 74%, S 17%"}, {"frequency_cm-1": 77, "symmetry": "Au", "allowed_in": "neither Raman nor infrared", "gruneisen_parameter": 1.0, "slope_cm-1_per_GPa": 2.8, "kinetic_energy_and_motion": "S 40%, Fe 33%, Na 27%"}, {"frequency_cm-1": 78, "symmetry": "B2u", "allowed_in": "infrared", "gruneisen_parameter": 0.4, "slope_cm-1_per_GPa": 1.2, "kinetic_energy_and_motion": "Fe 40%, Na 36%, S 24%"}, {"frequency_cm-1": 80, "symmetry": "B2g", "allowed_in": "Raman", "gruneisen_parameter": 0.9, "slope_cm-1_per_GPa": 2.8, "kinetic_energy_and_motion": "S 39%, Fe 33%, Na 28%"}, {"frequency_cm-1": 81, "symmetry": "B3g", "allowed_in": "Raman", "gruneisen_parameter": -0.1, "slope_cm-1_per_GPa": -0.3, "kinetic_energy_and_motion": "Na 51%, S 35%"}, {"frequency_cm-1": 89, "symmetry": "Ag", "allowed_in": "Raman", "gruneisen_parameter": 0.7, "slope_cm-1_per_GPa": 2.4, "kinetic_energy_and_motion": "S 39%, Fe 34%, Na 27%"}, {"frequency_cm-1": 93, "symmetry": "Au", "allowed_in": "neither Raman nor infrared", "gruneisen_parameter": 0.7, "slope_cm-1_per_GPa": 2.4, "kinetic_energy_and_motion": "S 46%, Fe 33%, Na 21%"}, {"frequency_cm-1": 96, "symmetry": "B2g", "allowed_in": "Raman", "gruneisen_parameter": -0.2, "slope_cm-1_per_GPa": -0.6, "kinetic_energy_and_motion": "S 66%, Na 30%"}, {"frequency_cm-1": 97, "symmetry": "Au", "allowed_in": "neither Raman nor infrared", "gruneisen_parameter": 1.0, "slope_cm-1_per_GPa": 3.6, "kinetic_energy_and_motion": "Na 89%"}, {"frequency_cm-1": 101, "symmetry": "B1u", "allowed_in": "infrared", "gruneisen_parameter": -0.2, "slope_cm-1_per_GPa": -0.6, "kinetic_energy_and_motion": "Na 79%, S 18%"}, {"frequency_cm-1": 102, "symmetry": "B3g", "allowed_in": "Raman", "gruneisen_parameter": 0.6, "slope_cm-1_per_GPa": 2.4, "kinetic_energy_and_motion": "Na 84%"}, {"frequency_cm-1": 103, "symmetry": "Ag", "allowed_in": "Raman", "gruneisen_parameter": 1.6, "slope_cm-1_per_GPa": 6.2, "kinetic_energy_and_motion": "S 50%, Fe 38%"}, {"frequency_cm-1": 104, "symmetry": "B2u", "allowed_in": "infrared", "gruneisen_parameter": 0.5, "slope_cm-1_per_GPa": 2.0, "kinetic_energy_and_motion": "Na 63%, S 19%, Fe 18%"}, {"frequency_cm-1": 105, "symmetry": "B1g", "allowed_in": "Raman", "gruneisen_parameter": 0.7, "slope_cm-1_per_GPa": 2.8, "kinetic_energy_and_motion": "S 47%, Na 41%"}, {"frequency_cm-1": 109, "symmetry": "B2g", "allowed_in": "Raman", "gruneisen_parameter": 1.2, "slope_cm-1_per_GPa": 5.0, "kinetic_energy_and_motion": "S 48%, Fe 41%"}, {"frequency_cm-1": 113, "symmetry": "B3u", "allowed_in": "infrared", "gruneisen_parameter": 1.6, "slope_cm-1_per_GPa": 6.8, "kinetic_energy_and_motion": "Na 59%, Fe 22%, S 18%"}, {"frequency_cm-1": 114, "symmetry": "B3g", "allowed_in": "Raman", "gruneisen_parameter": 0.8, "slope_cm-1_per_GPa": 3.4, "kinetic_energy_and_motion": "Na 55%, S 30%, Fe 15%"}, {"frequency_cm-1": 117, "symmetry": "Au", "allowed_in": "neither Raman nor infrared", "gruneisen_parameter": 0.3, "slope_cm-1_per_GPa": 1.5, "kinetic_energy_and_motion": "Na 65%, Fe 22%"}, {"frequency_cm-1": 119, "symmetry": "B2u", "allowed_in": "infrared", "gruneisen_parameter": 0.3, "slope_cm-1_per_GPa": 1.6, "kinetic_energy_and_motion": "Na 70%, Fe 18%"}, {"frequency_cm-1": 120, "symmetry": "Ag", "allowed_in": "Raman", "gruneisen_parameter": 1.6, "slope_cm-1_per_GPa": 7.5, "kinetic_energy_and_motion": "Na 76%"}, {"frequency_cm-1": 122, "symmetry": "B3u", "allowed_in": "infrared", "gruneisen_parameter": 1.8, "slope_cm-1_per_GPa": 8.3, "kinetic_energy_and_motion": "Na 73%, S 16%"}, {"frequency_cm-1": 125, "symmetry": "B1g", "allowed_in": "Raman", "gruneisen_parameter": 0.9, "slope_cm-1_per_GPa": 4.2, "kinetic_energy_and_motion": "Na 54%, Fe 24%, S 22%"}, {"frequency_cm-1": 130, "symmetry": "B2g", "allowed_in": "Raman", "gruneisen_parameter": -0.1, "slope_cm-1_per_GPa": -0.6, "kinetic_energy_and_motion": "Na 75%, S 19%"}, {"frequency_cm-1": 131, "symmetry": "B1u", "allowed_in": "infrared", "gruneisen_parameter": 0.3, "slope_cm-1_per_GPa": 1.3, "kinetic_energy_and_motion": "Na 74%, S 17%"}, {"frequency_cm-1": 131, "symmetry": "Au", "allowed_in": "neither Raman nor infrared", "gruneisen_parameter": 1.8, "slope_cm-1_per_GPa": 8.7, "kinetic_energy_and_motion": "Na 83%"}, {"frequency_cm-1": 131, "symmetry": "B3g", "allowed_in": "Raman", "gruneisen_parameter": 0.7, "slope_cm-1_per_GPa": 3.3, "kinetic_energy_and_motion": "Fe 34%, Na 33%, S 33%"}, {"frequency_cm-1": 131, "symmetry": "Ag", "allowed_in": "Raman", "gruneisen_parameter": 0.3, "slope_cm-1_per_GPa": 1.4, "kinetic_energy_and_motion": "Na 89%"}, {"frequency_cm-1": 132, "symmetry": "B1g", "allowed_in": "Raman", "gruneisen_parameter": -0.1, "slope_cm-1_per_GPa": -0.4, "kinetic_energy_and_motion": "Na 40%, Fe 32%, S 29%"}, {"frequency_cm-1": 133, "symmetry": "B3u", "allowed_in": "infrared", "gruneisen_parameter": 0.2, "slope_cm-1_per_GPa": 1.1, "kinetic_energy_and_motion": "Na 80%"}, {"frequency_cm-1": 135, "symmetry": "B1u", "allowed_in": "infrared", "gruneisen_parameter": 0.3, "slope_cm-1_per_GPa": 1.4, "kinetic_energy_and_motion": "S 45%, Na 45%"}, {"frequency_cm-1": 138, "symmetry": "B3g", "allowed_in": "Raman", "gruneisen_parameter": 0.2, "slope_cm-1_per_GPa": 1.1, "kinetic_energy_and_motion": "Fe 52%, S 33%, Na 15%"}, {"frequency_cm-1": 140, "symmetry": "B3g", "allowed_in": "Raman", "gruneisen_parameter": 1.0, "slope_cm-1_per_GPa": 5.3, "kinetic_energy_and_motion": "Fe 38%, Na 35%, S 27%"}, {"frequency_cm-1": 141, "symmetry": "B1g", "allowed_in": "Raman", "gruneisen_parameter": 0.1, "slope_cm-1_per_GPa": 0.5, "kinetic_energy_and_motion": "S 48%, Fe 32%, Na 21%"}, {"frequency_cm-1": 144, "symmetry": "B2u", "allowed_in": "infrared", "gruneisen_parameter": 1.1, "slope_cm-1_per_GPa": 6.0, "kinetic_energy_and_motion": "Na 63%, S 20%, Fe 17%"}, {"frequency_cm-1": 145, "symmetry": "B1g", "allowed_in": "Raman", "gruneisen_parameter": 0.6, "slope_cm-1_per_GPa": 3.1, "kinetic_energy_and_motion": "Fe 46%, S 37%, Na 16%"}, {"frequency_cm-1": 145, "symmetry": "B2g", "allowed_in": "Raman", "gruneisen_parameter": 0.8, "slope_cm-1_per_GPa": 4.4, "kinetic_energy_and_motion": "Na 62%, S 32%"}, {"frequency_cm-1": 145, "symmetry": "Ag", "allowed_in": "Raman", "gruneisen_parameter": 0.5, "slope_cm-1_per_GPa": 2.7, "kinetic_energy_and_motion": "Na 58%, S 35%"}, {"frequency_cm-1": 151, "symmetry": "B3u", "allowed_in": "infrared", "gruneisen_parameter": 1.1, "slope_cm-1_per_GPa": 6.0, "kinetic_energy_and_motion": "S 59%, Na 25%, Fe 16%"}, {"frequency_cm-1": 152, "symmetry": "B1g", "allowed_in": "Raman", "gruneisen_parameter": 1.6, "slope_cm-1_per_GPa": 9.2, "kinetic_energy_and_motion": "Na 73%"}, {"frequency_cm-1": 153, "symmetry": "B1u", "allowed_in": "infrared", "gruneisen_parameter": 0.3, "slope_cm-1_per_GPa": 1.9, "kinetic_energy_and_motion": "S 58%, Na 22%, Fe 20%"}, {"frequency_cm-1": 155, "symmetry": "Au", "allowed_in": "neither Raman nor infrared", "gruneisen_parameter": 0.2, "slope_cm-1_per_GPa": 1.1, "kinetic_energy_and_motion": "S 53%, Na 28%, Fe 19%"}, {"frequency_cm-1": 155, "symmetry": "B2u", "allowed_in": "infrared", "gruneisen_parameter": 1.2, "slope_cm-1_per_GPa": 7.0, "kinetic_energy_and_motion": "Na 54%, S 29%, Fe 17%"}, {"frequency_cm-1": 158, "symmetry": "B2g", "allowed_in": "Raman", "gruneisen_parameter": 1.0, "slope_cm-1_per_GPa": 6.0, "kinetic_energy_and_motion": "Na 50%, S 40%"}, {"frequency_cm-1": 159, "symmetry": "B3u", "allowed_in": "infrared", "gruneisen_parameter": 0.8, "slope_cm-1_per_GPa": 4.8, "kinetic_energy_and_motion": "S 48%, Na 32%, Fe 21%"}, {"frequency_cm-1": 160, "symmetry": "B3u", "allowed_in": "infrared", "gruneisen_parameter": 0.5, "slope_cm-1_per_GPa": 3.0, "kinetic_energy_and_motion": "S 46%, Na 46%"}, {"frequency_cm-1": 163, "symmetry": "B3g", "allowed_in": "Raman", "gruneisen_parameter": 0.7, "slope_cm-1_per_GPa": 4.3, "kinetic_energy_and_motion": "S 51%, Na 42%"}, {"frequency_cm-1": 166, "symmetry": "Ag", "allowed_in": "Raman", "gruneisen_parameter": 2.4, "slope_cm-1_per_GPa": 15.3, "kinetic_energy_and_motion": "Na 73%, S 21%"}, {"frequency_cm-1": 169, "symmetry": "B1u", "allowed_in": "infrared", "gruneisen_parameter": 0.4, "slope_cm-1_per_GPa": 2.6, "kinetic_energy_and_motion": "S 56%, Na 25%, Fe 19%"}, {"frequency_cm-1": 171, "symmetry": "B2g", "allowed_in": "Raman", "gruneisen_parameter": 0.78, "slope_cm-1_per_GPa": 5.0, "kinetic_energy_and_motion": "Na 65%, S 24%"}, {"frequency_cm-1": 172, "symmetry": "B3u", "allowed_in": "infrared", "gruneisen_parameter": 1.54, "slope_cm-1_per_GPa": 10.0, "kinetic_energy_and_motion": "Na 35%, Fe 35%, S 29%"}, {"frequency_cm-1": 173, "symmetry": "B1u", "allowed_in": "infrared", "gruneisen_parameter": 0.84, "slope_cm-1_per_GPa": 5.5, "kinetic_energy_and_motion": "S 41%, Na 35%, Fe 23%"}, {"frequency_cm-1": 175, "symmetry": "Ag", "allowed_in": "Raman", "gruneisen_parameter": 1.09, "slope_cm-1_per_GPa": 7.2, "kinetic_energy_and_motion": "Na 51%, S 38%"}, {"frequency_cm-1": 177, "symmetry": "B1g", "allowed_in": "Raman", "gruneisen_parameter": 1.27, "slope_cm-1_per_GPa": 8.5, "kinetic_energy_and_motion": "Na 74%"}, {"frequency_cm-1": 178, "symmetry": "B3g", "allowed_in": "Raman", "gruneisen_parameter": 1.26, "slope_cm-1_per_GPa": 8.4, "kinetic_energy_and_motion": "Na 80%"}, {"frequency_cm-1": 180, "symmetry": "B2u", "allowed_in": "infrared", "gruneisen_parameter": 1.06, "slope_cm-1_per_GPa": 7.2, "kinetic_energy_and_motion": "Na 66%, Fe 20%"}, {"frequency_cm-1": 180, "symmetry": "Au", "allowed_in": "neither Raman nor infrared", "gruneisen_parameter": 1.05, "slope_cm-1_per_GPa": 7.2, "kinetic_energy_and_motion": "Na 71%, Fe 18%"}, {"frequency_cm-1": 181, "symmetry": "B1u", "allowed_in": "infrared", "gruneisen_parameter": 1.93, "slope_cm-1_per_GPa": 13.2, "kinetic_energy_and_motion": "Na 65%, S 24%"}, {"frequency_cm-1": 185, "symmetry": "B3u", "allowed_in": "infrared", "gruneisen_parameter": 1.96, "slope_cm-1_per_GPa": 13.6, "kinetic_energy_and_motion": "S 63%, Na 35%"}, {"frequency_cm-1": 187, "symmetry": "Ag", "allowed_in": "Raman", "gruneisen_parameter": 1.14, "slope_cm-1_per_GPa": 8.0, "kinetic_energy_and_motion": "S 79%, Na 18%"}, {"frequency_cm-1": 189, "symmetry": "B2g", "allowed_in": "Raman", "gruneisen_parameter": 0.54, "slope_cm-1_per_GPa": 3.9, "kinetic_energy_and_motion": "Na 45%, S 36%, Fe 20%"}, {"frequency_cm-1": 196, "symmetry": "B2g", "allowed_in": "Raman", "gruneisen_parameter": 1.04, "slope_cm-1_per_GPa": 7.7, "kinetic_energy_and_motion": "S 40%, Fe 30%, Na 30%"}, {"frequency_cm-1": 200, "symmetry": "B3u", "allowed_in": "infrared", "gruneisen_parameter": 1.37, "slope_cm-1_per_GPa": 10.4, "kinetic_energy_and_motion": "S 51%, Na 48%"}, {"frequency_cm-1": 201, "symmetry": "Ag", "allowed_in": "Raman", "gruneisen_parameter": 0.98, "slope_cm-1_per_GPa": 7.4, "kinetic_energy_and_motion": "S 44%, Fe 42%"}, {"frequency_cm-1": 206, "symmetry": "B1u", "allowed_in": "infrared", "gruneisen_parameter": 1.58, "slope_cm-1_per_GPa": 12.3, "kinetic_energy_and_motion": "S 55%, Na 44%"}, {"frequency_cm-1": 216, "symmetry": "Ag", "allowed_in": "Raman", "gruneisen_parameter": 0.89, "slope_cm-1_per_GPa": 7.2, "kinetic_energy_and_motion": "S 40%, Na 37%, Fe 23%"}, {"frequency_cm-1": 223, "symmetry": "B1u", "allowed_in": "infrared", "gruneisen_parameter": 2.43, "slope_cm-1_per_GPa": 20.4, "kinetic_energy_and_motion": "Na 69%, S 30%"}, {"frequency_cm-1": 226, "symmetry": "B2g", "allowed_in": "Raman", "gruneisen_parameter": 1.35, "slope_cm-1_per_GPa": 11.5, "kinetic_energy_and_motion": "S 46%, Na 45%"}, {"frequency_cm-1": 230, "symmetry": "B2g", "allowed_in": "Raman", "gruneisen_parameter": 2.09, "slope_cm-1_per_GPa": 18.1, "kinetic_energy_and_motion": "Na 55%, S 31%"}, {"frequency_cm-1": 257, "symmetry": "Au", "allowed_in": "neither Raman nor infrared", "gruneisen_parameter": 0.41, "slope_cm-1_per_GPa": 4.0, "kinetic_energy_and_motion": "S 95%"}, {"frequency_cm-1": 260, "symmetry": "B2u", "allowed_in": "infrared", "gruneisen_parameter": 0.46, "slope_cm-1_per_GPa": 4.5, "kinetic_energy_and_motion": "S 89%; stretches Fe–S"}, {"frequency_cm-1": 266, "symmetry": "Au", "allowed_in": "neither Raman nor infrared", "gruneisen_parameter": 0.55, "slope_cm-1_per_GPa": 5.5, "kinetic_energy_and_motion": "S 58%, Fe 42%; stretches Fe–S"}, {"frequency_cm-1": 269, "symmetry": "B2u", "allowed_in": "infrared", "gruneisen_parameter": 0.55, "slope_cm-1_per_GPa": 5.6, "kinetic_energy_and_motion": "S 57%, Fe 42%; stretches Fe–S"}, {"frequency_cm-1": 271, "symmetry": "B1u", "allowed_in": "infrared", "gruneisen_parameter": 0.53, "slope_cm-1_per_GPa": 5.4, "kinetic_energy_and_motion": "S 69%, Fe 24%; stretches Fe–S"}, {"frequency_cm-1": 271, "symmetry": "B1g", "allowed_in": "Raman", "gruneisen_parameter": 0.51, "slope_cm-1_per_GPa": 5.2, "kinetic_energy_and_motion": "S 64%, Fe 35%; stretches Fe–S"}, {"frequency_cm-1": 272, "symmetry": "B3u", "allowed_in": "infrared", "gruneisen_parameter": 0.41, "slope_cm-1_per_GPa": 4.2, "kinetic_energy_and_motion": "S 77%, Fe 18%; stretches Fe–S"}, {"frequency_cm-1": 272, "symmetry": "B3g", "allowed_in": "Raman", "gruneisen_parameter": 0.51, "slope_cm-1_per_GPa": 5.3, "kinetic_energy_and_motion": "S 63%, Fe 36%; stretches Fe–S"}, {"frequency_cm-1": 288, "symmetry": "Au", "allowed_in": "neither Raman nor infrared", "gruneisen_parameter": 0.65, "slope_cm-1_per_GPa": 7.1, "kinetic_energy_and_motion": "S 67%, Fe 30%; stretches Fe–S"}, {"frequency_cm-1": 289, "symmetry": "B3g", "allowed_in": "Raman", "gruneisen_parameter": 0.45, "slope_cm-1_per_GPa": 4.9, "kinetic_energy_and_motion": "S 64%, Fe 35%; stretches Fe–S"}, {"frequency_cm-1": 290, "symmetry": "B2u", "allowed_in": "infrared", "gruneisen_parameter": 0.7, "slope_cm-1_per_GPa": 7.7, "kinetic_energy_and_motion": "S 72%, Fe 25%; stretches Fe–S"}, {"frequency_cm-1": 293, "symmetry": "B1g", "allowed_in": "Raman", "gruneisen_parameter": 0.42, "slope_cm-1_per_GPa": 4.6, "kinetic_energy_and_motion": "S 61%, Fe 37%; stretches Fe–S"}, {"frequency_cm-1": 296, "symmetry": "Ag", "allowed_in": "Raman", "gruneisen_parameter": 0.33, "slope_cm-1_per_GPa": 3.7, "kinetic_energy_and_motion": "S 60%, Fe 39%; stretches Fe–S"}, {"frequency_cm-1": 297, "symmetry": "B2g", "allowed_in": "Raman", "gruneisen_parameter": 0.34, "slope_cm-1_per_GPa": 3.9, "kinetic_energy_and_motion": "S 60%, Fe 38%; stretches Fe–S"}, {"frequency_cm-1": 300, "symmetry": "B3g", "allowed_in": "Raman", "gruneisen_parameter": 0.47, "slope_cm-1_per_GPa": 5.3, "kinetic_energy_and_motion": "S 76%, Fe 21%; stretches Fe–S"}, {"frequency_cm-1": 302, "symmetry": "B1g", "allowed_in": "Raman", "gruneisen_parameter": 0.6, "slope_cm-1_per_GPa": 6.9, "kinetic_energy_and_motion": "S 83%; stretches Fe–S"}, {"frequency_cm-1": 338, "symmetry": "Ag", "allowed_in": "Raman", "gruneisen_parameter": 0.57, "slope_cm-1_per_GPa": 7.2, "kinetic_energy_and_motion": "S 99%; stretches Fe–S"}, {"frequency_cm-1": 338, "symmetry": "B2g", "allowed_in": "Raman", "gruneisen_parameter": 0.63, "slope_cm-1_per_GPa": 8.0, "kinetic_energy_and_motion": "S 96%; stretches Fe–S"}, {"frequency_cm-1": 338, "symmetry": "B1u", "allowed_in": "infrared", "gruneisen_parameter": 0.59, "slope_cm-1_per_GPa": 7.6, "kinetic_energy_and_motion": "S 80%, Fe 19%; stretches Fe–S"}, {"frequency_cm-1": 339, "symmetry": "B3u", "allowed_in": "infrared", "gruneisen_parameter": 0.63, "slope_cm-1_per_GPa": 8.0, "kinetic_energy_and_motion": "S 72%, Fe 27%; stretches Fe–S"}, {"frequency_cm-1": 348, "symmetry": "B1u", "allowed_in": "infrared", "gruneisen_parameter": 0.68, "slope_cm-1_per_GPa": 8.9, "kinetic_energy_and_motion": "S 66%, Fe 34%; stretches Fe–S"}, {"frequency_cm-1": 350, "symmetry": "B3g", "allowed_in": "Raman", "gruneisen_parameter": 0.7, "slope_cm-1_per_GPa": 9.2, "kinetic_energy_and_motion": "S 65%, Fe 34%; stretches Fe–S"}, {"frequency_cm-1": 350, "symmetry": "Au", "allowed_in": "neither Raman nor infrared", "gruneisen_parameter": 0.61, "slope_cm-1_per_GPa": 8.0, "kinetic_energy_and_motion": "S 63%, Fe 37%; stretches Fe–S"}, {"frequency_cm-1": 354, "symmetry": "Ag", "allowed_in": "Raman", "gruneisen_parameter": 0.68, "slope_cm-1_per_GPa": 9.1, "kinetic_energy_and_motion": "S 63%, Fe 36%; stretches Fe–S"}, {"frequency_cm-1": 355, "symmetry": "B2g", "allowed_in": "Raman", "gruneisen_parameter": 0.62, "slope_cm-1_per_GPa": 8.2, "kinetic_energy_and_motion": "S 65%, Fe 34%; stretches Fe–S"}, {"frequency_cm-1": 356, "symmetry": "B3u", "allowed_in": "infrared", "gruneisen_parameter": 0.6, "slope_cm-1_per_GPa": 8.0, "kinetic_energy_and_motion": "S 69%, Fe 30%; stretches Fe–S"}, {"frequency_cm-1": 360, "symmetry": "B2u", "allowed_in": "infrared", "gruneisen_parameter": 0.49, "slope_cm-1_per_GPa": 6.6, "kinetic_energy_and_motion": "S 64%, Fe 36%; stretches Fe–S"}, {"frequency_cm-1": 362, "symmetry": "B1g", "allowed_in": "Raman", "gruneisen_parameter": 0.56, "slope_cm-1_per_GPa": 7.6, "kinetic_energy_and_motion": "S 63%, Fe 36%; stretches Fe–S"}, {"frequency_cm-1": 369, "symmetry": "B1u", "allowed_in": "infrared", "gruneisen_parameter": 0.64, "slope_cm-1_per_GPa": 8.9, "kinetic_energy_and_motion": "S 61%, Fe 38%; stretches Fe–S"}, {"frequency_cm-1": 377, "symmetry": "B2g", "allowed_in": "Raman", "gruneisen_parameter": 0.69, "slope_cm-1_per_GPa": 9.8, "kinetic_energy_and_motion": "S 60%, Fe 40%; stretches Fe–S"}, {"frequency_cm-1": 377, "symmetry": "Ag", "allowed_in": "Raman", "gruneisen_parameter": 0.7, "slope_cm-1_per_GPa": 9.9, "kinetic_energy_and_motion": "S 59%, Fe 41%; stretches Fe–S"}, {"frequency_cm-1": 382, "symmetry": "B3u", "allowed_in": "infrared", "gruneisen_parameter": 0.58, "slope_cm-1_per_GPa": 8.3, "kinetic_energy_and_motion": "S 64%, Fe 35%; stretches Fe–S"}], "bulk_modulus_GPa": 27, "percent_change_of_axes_for_1_percent_of_volume": {"a": 0.34, "b": 0.25, "c": 0.41}}, "structure": {"cell": {"a": 6.623, "b": 10.546, "c": 10.68}, "sites": [["Na", "4c", 0.0793, 0.25, 0.2343], ["Na", "8d", 0.0334, 0.086, 0.853], ["Fe", "8d", 0.0442, 0.1202, 0.5306], ["S", "4c", 0.2985, 0.25, 0.463], ["S", "4c", 0.3677, 0.25, 0.8398], ["S", "8d", 0.1671, 0.555, 0.6306]], "relaxed_in": "r²SCAN", "starting_structure": "a measured one from the Crystallography Open Database"}, "ground_state": {"method": "r²SCAN", "program": "dft", "energy_above_hull_meV_per_atom": 8, "magnetic_order": "antiferromagnetic"}, "notes_on_the_results": {"notes": ["Those differ slightly, which adds to the error of any difference between the runs, and can by itself fail a check.", "A separate calculation of its harmonic spectrum, by frozen waves, found no imaginary mode at its own wavevectors.", "The remaining notes are on the crystal's structure and ground state.", "The crystal lies 8 meV per atom above another structure of this formula, one from our own calculations in space group C2/c.", "Without a U, the gap in r²SCAN of a compound with moments on an open d shell can be several times too narrow."]}, "run_times": {"this_property": ["r²SCAN relaxation in a fixed cell, 6 runs (36 atoms, 54 k-points, spin-polarised): from 36 s (2 steps) to 2.4 min (3 steps) on 16 vCPUs, summing to 7.4 min.", "r²SCAN finite-difference Γ-point phonons with their ground state (36 atoms, 45 k-points, spin-polarised): 20 min on 16 vCPUs (AMD EPYC).", "r²SCAN finite-difference Γ-point phonons with their ground state, 3 runs (36 atoms, 128 k-points, spin-polarised): 3.1 to 3.9 h each on 16 vCPUs (AMD EPYC), summing to 10 h.", "Together these used 173 vCPU-hours."]}}